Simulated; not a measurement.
{"title": "Infrared bands before and after a step. Neutral ligand's displacement, on hydroxylated α-Al₂O₃(0001), with 15.3 bridging OH per nm²: a surface O displaces CO from Ru(dmbd)(CO)₃", "sort": "neutral ligand's displacement", "process": "Steps of this sort occur in a precursor's half-cycle of atomic layer deposition. These molecules and this surface are one of many combinations that were calculated for comparison, and need not be a working process.", "equation": "Ru(dmbd)(CO)₃ → Ru(dmbd)(CO)₂* + CO", "notation": "A star marks what is bound to the surface. dmbd is 2,3-dimethylbutadiene and CO is carbonyl.", "surface": "hydroxylated α-Al₂O₃(0001), with 15.3 bridging OH per nm²", "molecules": ["Ru(dmbd)(CO)₃, tricarbonyl(2,3-dimethylbutadiene)ruthenium", "CO, carbon monoxide"], "series": [{"series": "on several surfaces: a surface X displaces CO from Ru(dmbd)(CO)₃", "what_changes": "the surface", "here": "hydroxylated α-Al₂O₃(0001), with 15.3 bridging OH per nm²"}, {"series": "on hydroxylated α-Al₂O₃(0001), with 15.3 bridging OH per nm²: a surface O displaces CO from a precursor of Ru", "what_changes": "the rest of the precursor", "here": "Ru(dmbd)(CO)₃"}], "method": {"structures": "The slab was cut from the bulk crystal, with 4 Al–O₃–Al layers, of which the lowest is held. Each outer Al was replaced by three H. Its back is bare and relaxed. The cell has r²SCAN+rVV10's own lattice constants. A learned potential (or in a few steps a rule) proposed the step's product, and r²SCAN+rVV10 in our DFT code relaxed it and the surface before the step. Lower forms may exist. The periodic cell is 12.58 by 12.58 Å at 120°, with about 10 Å of vacuum along z. For this record each method relaxed all but the 35 held atoms again, in that same cell, by our quasi-Newton optimiser on VASP's forces, to 0.015 eV/Å unless a doubt says otherwise.", "dft": "Plane-wave PAW DFT in VASP 6.6.1, with a cutoff of 520 eV, the Γ point alone, Gaussian smearing of 0.01 eV, a dipole correction, and no spin unless a note says so. A value is r²SCAN+rVV10's unless it names another method.", "vibrations": "Each method's force constants are from central differences of its forces, at ±0.03 Å, or ±0.015 Å for an H on C, N, O, F or another H. Only the atoms whose positions are listed move: the added and the reacting groups, some other groups whose bond to H the step stretches, shortens or turns, and some of the atoms that hold them. The others are held in place, and atoms that a translation of the slab relates share their constants.", "bands": "A band gathers nearby modes with one assignment, and gives their summed intensity and their mean wavenumber, weighted by the intensities of r²SCAN+rVV10's modes. Another method's modes, and those with every moving H replaced by D, are matched by overlap, and left out where that is poor. Modes under 300 cm⁻¹ aren't given, nor the slab's own, nor most that are dark because like groups move out of phase. A band's coupling is the kinetic energy that the held neighbours would have as free masses, as a share of its own. It's stated from 4%, where the band is less sure, and the band is left out from 8%, or from 30% for a ligand's own motion. Some that are given still lie among the slab's own phonons, and would mix with them.", "assignments": "Our code makes the assignments, by each bond's share of the potential energy and the bends' kinetic energies. Shares are rough for bends, and for bonds in a ring or a bridge, so a name with a share under half is unsure too. “On” lists a group's bonded neighbours, and a dash says nothing of a bond's order. Symmetric and antisymmetric compare a bridge's bonds to like atoms, and otherwise the like bonds of the atom that is named first. A skeletal bend changes the directions of the named atom's bonds to heavy atoms. Its share is scaled down above 1100 cm⁻¹, where such motion is mostly recoil. A group is called hydrogen-bonded if its H points towards a C, N, O or F within 2.2 Å, and weakly so within 2.6 Å. Those limits are 2.3 and 2.9 Å for a heavier chalcogen or halogen, and 1.8 and 2.05 Å for a hydride. An adsorbate's late transition metal has a heavier halogen's limits, and counts ahead of a C, if the bond to H points within 30° of it. A force constant is the Cartesian one between the bond's two atoms, along the bond, and not a valence one.", "intensities": "An intensity is the usual double-harmonic one, per mole of cells, for only the named directions of the field. The normal one is from the slope of the whole cell's dipole, so it includes the slab's screening, and is that for a field in the vacuum. That slope is found from the forces in fields of ±0.1 V/Å in PBEsol, and otherwise from the displacements. The in-plane one sums both directions, from PBEsol's Born charges by perturbation theory, with no dipole correction. These are rough on so few k-points, and what their sum misses zero by is taken off the slab's own heavy atoms.", "anharmonicity": "“With anharmonicity” is an estimate for stretches of H, which takes each bond as a Morse oscillator whose exponent is from DFT's forces at ±0.06 Å, with one exponent for all of a carbon's H. It's rough for hydrogen-bonded groups."}, "known_errors": ["Against 27 measured bands of groups on oxides and nitrides, mostly as powders or films, r²SCAN+rVV10's wavenumbers (with anharmonicity for stretches of H, and otherwise harmonic) are a median 1.5% off, or 27 cm⁻¹, with 11 too high. 25 are within 6%, and the worst is 9% off. Of 24 differences of 20 cm⁻¹ or more between like bands, 19 have the right sign, and their median error is 60%. 2 more measured bands couldn't be matched with a calculated one. 1 hadn't finished, and couldn't turn the verdict. That missed our marks, which were a median of 2.5%, nine in ten within 6%, four signs in five, and differences to 50%.", "Intensities weren't checked on surfaces. In 21 measured bands of 8 small gases, r²SCAN+rVV10's are a median 18% off, and lie between 0.7 and 1.6 times the measured ones, which are themselves unsure by 10 to 20%.", "The former's intensities of over 10 km/mol changed by a median of under 1% (at most 87%).", "The former's intensities of over 10 km/mol changed by a median 3% (at most 25%).", "Wavenumbers are unscaled, and are for this one structure at rest, with its periodic images moving in phase. Overtones, Fermi resonances, line widths, temperature, other conformers and sites, and coupling to groups that are held are all left out."], "before_the_step": {"moving_atoms": "H₇O₇", "modes_given": "15 of 42", "bands": [{"assignment": "O–H stretch of OH on two Al", "at": "O121 O123 O124", "modes": 3, "harmonic_per_cm": {"r²SCAN+rVV10": 3865, "rev-vdW-DF2": 3732, "PBEsol": 3757}, "with_anharmonicity_per_cm": 3678, "harmonic_with_D_per_cm": 2813, "bond_Å": {"r²SCAN+rVV10": 0.957, "rev-vdW-DF2": 0.968, "PBEsol": 0.968}, "force_constant_eV_per_Å2": 51.1}, {"assignment": "O–H stretch of OH on two Al", "at": "O113 O114 O116", "modes": 3, "harmonic_per_cm": {"r²SCAN+rVV10": 3806, "rev-vdW-DF2": 3672, "PBEsol": 3675}, "with_anharmonicity_per_cm": 3619, "harmonic_with_D_per_cm": 2769, "bond_Å": {"r²SCAN+rVV10": 0.961, "rev-vdW-DF2": 0.972, "PBEsol": 0.973}, "force_constant_eV_per_Å2": 49.2}, {"assignment": "O–H stretch of hydrogen-bonded OH on two Al", "at": "O128", "modes": 1, "harmonic_per_cm": {"r²SCAN+rVV10": 3584, "rev-vdW-DF2": 3429, "PBEsol": 3403}, "with_anharmonicity_per_cm": 3375, "harmonic_with_D_per_cm": 2609, "normal_intensity_km_per_mol": {"r²SCAN+rVV10": 0.3, "rev-vdW-DF2": 0.2, "PBEsol": 0.2}, "bond_Å": {"r²SCAN+rVV10": 0.973, "rev-vdW-DF2": 0.986, "PBEsol": 0.989}, "force_constant_eV_per_Å2": 43.7, "hydrogen_bond": "2.08 Å from H to O"}, {"assignment": "bend of OH on two Al", "at": "O113 O114 O116 O128", "modes": 5, "harmonic_per_cm": {"r²SCAN+rVV10": 941, "rev-vdW-DF2": 929, "PBEsol": 925}, "range_per_cm": [887, 969], "harmonic_with_D_per_cm": 707}, {"assignment": "bend of OH on two Al", "at": "O121 O124", "coupling_percent": 6, "modes": 1, "harmonic_per_cm": {"r²SCAN+rVV10": 811, "rev-vdW-DF2": 795, "PBEsol": 783}, "harmonic_with_D_per_cm": 640, "normal_intensity_km_per_mol": {"r²SCAN+rVV10": 0.0, "rev-vdW-DF2": 0.0, "PBEsol": 0.0}}, {"assignment": "bend of OH on two Al", "at": "O114 O116 O121 O123 O124", "coupling_percent": 6, "modes": 2, "harmonic_per_cm": {"r²SCAN+rVV10": 763, "rev-vdW-DF2": 749, "PBEsol": 737}, "harmonic_with_D_per_cm": 610}], "strongest_left_out_for_their_coupling": ["Al–O stretch of OH on two Al", "bend of OH on two Al", "symmetric Al–O stretch of OH on two Al", "skeletal bend at OH on two Al"], "positions_Å": "O113 2.45 2.00 11.35; O114 1.55 6.67 11.35; O116 6.04 5.11 11.35; O121 0.62 4.21 11.31; O123 5.11 2.66 11.31; O124 4.21 7.32 11.31; O128 3.17 4.65 11.37; H134 2.85 1.71 12.18; H135 1.95 6.38 12.18; H137 6.44 4.82 12.18; H141 0.79 4.47 12.22; H143 5.28 2.92 12.22; H144 4.38 7.58 12.22; H151 3.92 5.27 11.39"}, "after_the_step": {"moving_atoms": "Al₂RuC₈H₁₇O₉", "modes_given": "64 of 111", "bands": [{"assignment": "O–H stretch of weakly hydrogen-bonded OH on two Al", "at": "O123 O124", "modes": 2, "harmonic_per_cm": {"r²SCAN+rVV10": 3861, "rev-vdW-DF2": 3728, "PBEsol": 3733}, "range_per_cm": [3856, 3862], "with_anharmonicity_per_cm": 3673, "harmonic_with_D_per_cm": 2811, "bond_Å": {"r²SCAN+rVV10": 0.957, "rev-vdW-DF2": 0.968, "PBEsol": 0.969}, "force_constant_eV_per_Å2": 50.8, "hydrogen_bond": "2.50 Å from H to C"}, {"assignment": "O–H stretch of weakly hydrogen-bonded OH on two Al", "at": "O113 O116", "modes": 2, "harmonic_per_cm": {"r²SCAN+rVV10": 3798, "rev-vdW-DF2": 3665, "PBEsol": 3661}, "range_per_cm": [3791, 3806], "with_anharmonicity_per_cm": 3610, "harmonic_with_D_per_cm": 2763, "bond_Å": {"r²SCAN+rVV10": 0.961, "rev-vdW-DF2": 0.972, "PBEsol": 0.974}, "force_constant_eV_per_Å2": 48.8, "hydrogen_bond": "2.33 Å from H to C or O"}, {"assignment": "O–H stretch of weakly hydrogen-bonded OH on two Al", "at": "O114", "modes": 1, "harmonic_per_cm": {"r²SCAN+rVV10": 3714, "rev-vdW-DF2": 3570, "PBEsol": 3530}, "with_anharmonicity_per_cm": 3506, "harmonic_with_D_per_cm": 2702, "bond_Å": {"r²SCAN+rVV10": 0.964, "rev-vdW-DF2": 0.975, "PBEsol": 0.979}, "force_constant_eV_per_Å2": 46.7, "hydrogen_bond": "2.58 Å from H to the metal atom Ru"}, {"assignment": "O–H stretch of hydrogen-bonded OH on two Al", "at": "O121", "modes": 1, "harmonic_per_cm": {"r²SCAN+rVV10": 3668, "rev-vdW-DF2": 3534, "PBEsol": 3495}, "with_anharmonicity_per_cm": 3451, "harmonic_with_D_per_cm": 2671, "bond_Å": {"r²SCAN+rVV10": 0.966, "rev-vdW-DF2": 0.977, "PBEsol": 0.98}, "force_constant_eV_per_Å2": 46.2, "hydrogen_bond": "2.19 Å from H to C"}, {"assignment": "O–H stretch of hydrogen-bonded OH on two Al and Ru", "at": "O128", "modes": 1, "harmonic_per_cm": {"r²SCAN+rVV10": 3452, "rev-vdW-DF2": 3282, "PBEsol": 3249}, "with_anharmonicity_per_cm": 3234, "harmonic_with_D_per_cm": 2513, "bond_Å": {"r²SCAN+rVV10": 0.982, "rev-vdW-DF2": 0.996, "PBEsol": 0.999}, "force_constant_eV_per_Å2": 40.6, "hydrogen_bond": "2.04 Å from H to O"}, {"assignment": "antisymmetric C–H stretch of CH₂ on C and Ru", "at": "C156 C161", "modes": 2, "harmonic_per_cm": {"r²SCAN+rVV10": 3148, "rev-vdW-DF2": 3065, "PBEsol": 3077}, "range_per_cm": [3146, 3152], "with_anharmonicity_per_cm": 3018, "harmonic_with_D_per_cm": 2342, "normal_intensity_km_per_mol": {"r²SCAN+rVV10": 0.1, "rev-vdW-DF2": 0.0, "PBEsol": 0.1}, "in_plane_intensity_km_per_mol": {"PBEsol": 22}, "bond_Å": {"r²SCAN+rVV10": 1.089, "rev-vdW-DF2": 1.097, "PBEsol": 1.099}, "force_constant_eV_per_Å2": 31.2}, {"assignment": "antisymmetric C–H stretch of CH₃ on C", "at": "C158 C160", "modes": 4, "harmonic_per_cm": {"r²SCAN+rVV10": 3110, "rev-vdW-DF2": 3024, "PBEsol": 3041}, "range_per_cm": [3085, 3123], "by_field_per_cm": {"normal": 3122, "in_plane": 3106}, "with_anharmonicity_per_cm": 2982, "harmonic_with_D_per_cm": 2302, "normal_intensity_km_per_mol": {"r²SCAN+rVV10": 6.8, "rev-vdW-DF2": 6.4, "PBEsol": 5.2}, "in_plane_intensity_km_per_mol": {"PBEsol": 21}, "bond_Å": {"r²SCAN+rVV10": 1.092, "rev-vdW-DF2": 1.1, "PBEsol": 1.102}, "force_constant_eV_per_Å2": 30.1}, {"assignment": "symmetric C–H stretch of CH₂ on C and Ru", "at": "C156 C161", "modes": 2, "harmonic_per_cm": {"r²SCAN+rVV10": 3070, "rev-vdW-DF2": 2992, "PBEsol": 3000}, "range_per_cm": [3068, 3074], "with_anharmonicity_per_cm": 2941, "harmonic_with_D_per_cm": 2231, "normal_intensity_km_per_mol": {"r²SCAN+rVV10": 1.8, "rev-vdW-DF2": 1.8, "PBEsol": 1.4}, "in_plane_intensity_km_per_mol": {"PBEsol": 23}, "bond_Å": {"r²SCAN+rVV10": 1.089, "rev-vdW-DF2": 1.097, "PBEsol": 1.099}, "force_constant_eV_per_Å2": 31.2}, {"assignment": "symmetric C–H stretch of CH₃ on C", "at": "C158 C160", "modes": 2, "harmonic_per_cm": {"r²SCAN+rVV10": 3013, "rev-vdW-DF2": 2934, "PBEsol": 2948}, "with_anharmonicity_per_cm": 2885, "harmonic_with_D_per_cm": 2169, "normal_intensity_km_per_mol": {"r²SCAN+rVV10": 31, "rev-vdW-DF2": 28, "PBEsol": 22}, "in_plane_intensity_km_per_mol": {"PBEsol": 8.7}, "bond_Å": {"r²SCAN+rVV10": 1.095, "rev-vdW-DF2": 1.103, "PBEsol": 1.105}, "force_constant_eV_per_Å2": 29.4}, {"assignment": "C–O stretch of CO on Ru", "at": "O173 O175", "modes": 1, "harmonic_per_cm": {"r²SCAN+rVV10": 2034, "rev-vdW-DF2": 1974, "PBEsol": 1998}, "harmonic_with_D_per_cm": 2033, "bond_Å": {"r²SCAN+rVV10": 1.158, "rev-vdW-DF2": 1.167, "PBEsol": 1.166}, "force_constant_eV_per_Å2": 95.1}, {"assignment": "C–O stretch of CO on Ru", "at": "O173 O175", "modes": 1, "harmonic_per_cm": {"r²SCAN+rVV10": 1973, "rev-vdW-DF2": 1916, "PBEsol": 1940}, "harmonic_with_D_per_cm": 1972, "normal_intensity_km_per_mol": {"r²SCAN+rVV10": 0.0, "rev-vdW-DF2": 0.0, "PBEsol": 0.0}, "bond_Å": {"r²SCAN+rVV10": 1.158, "rev-vdW-DF2": 1.167, "PBEsol": 1.166}, "force_constant_eV_per_Å2": 95.1}, {"assignment": "scissor of CH₂ on C and Ru", "at": "C161", "share_percent": 67, "modes": 1, "harmonic_per_cm": {"r²SCAN+rVV10": 1492, "rev-vdW-DF2": 1452, "PBEsol": 1429}, "normal_intensity_km_per_mol": {"r²SCAN+rVV10": 2.6, "rev-vdW-DF2": 1.8, "PBEsol": 6.6}, "in_plane_intensity_km_per_mol": {"PBEsol": 2.9}}, {"assignment": "antisymmetric deformation of CH₃ on C", "at": "C158 C160", "share_percent": 53, "mixed_with": "scissor of CH₂ on C and Ru (16%)", "modes": 6, "harmonic_per_cm": {"r²SCAN+rVV10": 1471, "rev-vdW-DF2": 1430, "PBEsol": 1414}, "range_per_cm": [1438, 1504], "by_field_per_cm": {"normal": 1494, "in_plane": 1465}, "normal_intensity_km_per_mol": {"r²SCAN+rVV10": 13, "rev-vdW-DF2": 13, "PBEsol": 13}, "in_plane_intensity_km_per_mol": {"PBEsol": 50}}, {"assignment": "umbrella of CH₃ on C", "at": "C158 C160", "modes": 2, "harmonic_per_cm": {"r²SCAN+rVV10": 1399, "rev-vdW-DF2": 1363, "PBEsol": 1343}, "range_per_cm": [1396, 1400], "normal_intensity_km_per_mol": {"r²SCAN+rVV10": 4.7, "rev-vdW-DF2": 4.7, "PBEsol": 8.4}, "in_plane_intensity_km_per_mol": {"PBEsol": 21}}, {"assignment": "C–C stretch of CH₂ on C and Ru", "at": "C156 C161", "share_percent": 19, "mixed_with": "umbrella of CH₃ on C (17%)", "modes": 1, "harmonic_per_cm": {"r²SCAN+rVV10": 1344, "rev-vdW-DF2": 1313, "PBEsol": 1298}, "normal_intensity_km_per_mol": {"r²SCAN+rVV10": 0.0, "rev-vdW-DF2": 0.0, "PBEsol": 0.0}, "in_plane_intensity_km_per_mol": {"PBEsol": 3.7}, "bond_Å": {"r²SCAN+rVV10": 1.437, "rev-vdW-DF2": 1.441, "PBEsol": 1.44}, "force_constant_eV_per_Å2": 27.0}, {"assignment": "C–C stretch of CH₂ on C and Ru", "at": "C156 C161", "share_percent": 41, "mixed_with": "C–C stretch of CH₃ on C (30%)", "modes": 1, "harmonic_per_cm": {"r²SCAN+rVV10": 1279, "rev-vdW-DF2": 1254, "PBEsol": 1264}, "normal_intensity_km_per_mol": {"r²SCAN+rVV10": 4.3, "rev-vdW-DF2": 3.7, "PBEsol": 2.2}, "in_plane_intensity_km_per_mol": {"PBEsol": 1.5}, "bond_Å": {"r²SCAN+rVV10": 1.437, "rev-vdW-DF2": 1.441, "PBEsol": 1.44}, "force_constant_eV_per_Å2": 27.0}, {"assignment": "rock of CH₂ on C and Ru", "at": "C156 C161", "share_percent": 22, "mixed_with": "twist of CH₂ on C and Ru (22%); rock of CH₃ on C (20%)", "modes": 1, "harmonic_per_cm": {"r²SCAN+rVV10": 1211, "rev-vdW-DF2": 1178, "PBEsol": 1171}, "normal_intensity_km_per_mol": {"r²SCAN+rVV10": 0.0, "rev-vdW-DF2": 0.0, "PBEsol": 0.0}, "in_plane_intensity_km_per_mol": {"PBEsol": 9.5}}, {"assignment": "bend of OH on two Al and Ru", "at": "O128", "modes": 1, "harmonic_per_cm": {"r²SCAN+rVV10": 1137, "rev-vdW-DF2": 1129, "PBEsol": 1126}, "harmonic_with_D_per_cm": 828}, {"assignment": "twist of CH₂ on C and Ru", "at": "C156 C161", "share_percent": 34, "mixed_with": "rock of CH₃ on C (32%); rock of CH₂ on C and Ru (17%)", "modes": 1, "harmonic_per_cm": {"r²SCAN+rVV10": 1035, "rev-vdW-DF2": 1003, "PBEsol": 994}, "normal_intensity_km_per_mol": {"r²SCAN+rVV10": 1.5, "rev-vdW-DF2": 1.5, "PBEsol": 7.2}, "in_plane_intensity_km_per_mol": {"PBEsol": 7.9}}, {"assignment": "wag of CH₂ on C and Ru", "at": "C156 C161", "share_percent": 56, "mixed_with": "bend of OH on two Al (25%)", "modes": 2, "harmonic_per_cm": {"r²SCAN+rVV10": 952, "rev-vdW-DF2": 930, "PBEsol": 930}, "range_per_cm": [939, 966], "by_field_per_cm": {"normal": 966, "in_plane": 950}, "harmonic_with_D_per_cm": 730, "normal_intensity_km_per_mol": {"r²SCAN+rVV10": 12, "rev-vdW-DF2": 11, "PBEsol": 8.6}, "in_plane_intensity_km_per_mol": {"PBEsol": 100}}, {"assignment": "bend of OH on two Al", "at": "O113 O116", "modes": 2, "harmonic_per_cm": {"r²SCAN+rVV10": 929, "rev-vdW-DF2": 911, "PBEsol": 905}, "range_per_cm": [921, 935], "by_field_per_cm": {"normal": 922, "in_plane": 929}, "harmonic_with_D_per_cm": 715}, {"assignment": "C–C stretch of CH₃ on C", "at": "C158 C160", "share_percent": 27, "mixed_with": "bend of OH on two Al (19%); twist of CH₂ on C and Ru (16%)", "modes": 1, "harmonic_per_cm": {"r²SCAN+rVV10": 925, "rev-vdW-DF2": 903, "PBEsol": 903}, "normal_intensity_km_per_mol": {"r²SCAN+rVV10": 1.8, "rev-vdW-DF2": 7.9, "PBEsol": 0.1}, "bond_Å": {"r²SCAN+rVV10": 1.499, "rev-vdW-DF2": 1.504, "PBEsol": 1.497}, "force_constant_eV_per_Å2": 20.6}, {"assignment": "bend of OH on two Al and Ru", "at": "O128", "share_percent": 76, "modes": 1, "harmonic_per_cm": {"r²SCAN+rVV10": 870, "rev-vdW-DF2": 840, "PBEsol": 822}, "normal_intensity_km_per_mol": {"r²SCAN+rVV10": 0.0, "rev-vdW-DF2": 0.1, "PBEsol": 0.7}}, {"assignment": "bend of OH on two Al", "at": "O114 O121", "share_percent": 53, "mixed_with": "wag of CH₂ on C and Ru (23%)", "modes": 1, "harmonic_per_cm": {"r²SCAN+rVV10": 849, "rev-vdW-DF2": 827, "PBEsol": 823}, "harmonic_with_D_per_cm": 661}, {"assignment": "rock of CH₂ on C and Ru", "at": "C156", "share_percent": 42, "mixed_with": "twist of CH₂ on C and Ru (29%)", "modes": 1, "harmonic_per_cm": {"r²SCAN+rVV10": 818, "rev-vdW-DF2": 797, "PBEsol": 791}, "normal_intensity_km_per_mol": {"r²SCAN+rVV10": 0.0, "rev-vdW-DF2": 0.0, "PBEsol": 0.7}}, {"assignment": "bend of OH on two Al", "at": "O116 O123 O124", "share_percent": 77, "coupling_percent": 6, "modes": 2, "harmonic_per_cm": {"r²SCAN+rVV10": 781, "rev-vdW-DF2": 763, "PBEsol": 748}, "range_per_cm": [768, 783]}, {"assignment": "rock of CH₂ on C and Ru", "at": "C161", "share_percent": 29, "mixed_with": "bend of OH on two Al (29%); twist of CH₂ on C and Ru (26%)", "modes": 1, "harmonic_per_cm": {"r²SCAN+rVV10": 777, "rev-vdW-DF2": 756, "PBEsol": 747}}, {"assignment": "C–C stretch of CH₃ on C", "at": "C158 C160", "share_percent": 38, "mixed_with": "C–C stretch of C on three C and Ru (17%); skeletal bend at Ru on six C and O (16%)", "modes": 1, "harmonic_per_cm": {"r²SCAN+rVV10": 739, "rev-vdW-DF2": 720, "PBEsol": 725}, "harmonic_with_D_per_cm": 656, "normal_intensity_km_per_mol": {"r²SCAN+rVV10": 1.5, "rev-vdW-DF2": 1.1, "PBEsol": 0.6}, "bond_Å": {"r²SCAN+rVV10": 1.499, "rev-vdW-DF2": 1.504, "PBEsol": 1.497}, "force_constant_eV_per_Å2": 20.6}, {"assignment": "Al–O stretch of OH on two Al", "at": "O113 O123", "share_percent": 57, "mixed_with": "bend of OH on two Al (19%)", "coupling_percent": 7, "modes": 2, "harmonic_per_cm": {"r²SCAN+rVV10": 658, "rev-vdW-DF2": 643, "PBEsol": 641}, "range_per_cm": [651, 662], "bond_Å": {"r²SCAN+rVV10": 1.816, "rev-vdW-DF2": 1.827, "PBEsol": 1.826}, "force_constant_eV_per_Å2": 10.9}, {"assignment": "skeletal bend at C on three C and Ru", "at": "C157 C159", "share_percent": 40, "modes": 1, "harmonic_per_cm": {"r²SCAN+rVV10": 618, "rev-vdW-DF2": 600, "PBEsol": 604}, "normal_intensity_km_per_mol": {"r²SCAN+rVV10": 0.1, "rev-vdW-DF2": 0.1, "PBEsol": 0.2}, "in_plane_intensity_km_per_mol": {"PBEsol": 1.6}}, {"assignment": "skeletal bend at C on O and Ru", "at": "C172 C174", "share_percent": 39, "mixed_with": "skeletal bend at Ru on six C and O (28%)", "modes": 1, "harmonic_per_cm": {"r²SCAN+rVV10": 606, "rev-vdW-DF2": 584, "PBEsol": 591}}, {"assignment": "Al–O stretch of OH on two Al and Ru", "at": "O128", "share_percent": 32, "coupling_percent": 5, "modes": 2, "harmonic_per_cm": {"r²SCAN+rVV10": 591, "rev-vdW-DF2": 572, "PBEsol": 579}, "range_per_cm": [582, 597], "by_field_per_cm": {"normal": 596, "in_plane": 588}, "bond_Å": {"r²SCAN+rVV10": 1.878, "rev-vdW-DF2": 1.89, "PBEsol": 1.892}, "force_constant_eV_per_Å2": 6.5}, {"assignment": "skeletal bend at C on O and Ru", "at": "C172 C174", "share_percent": 26, "mixed_with": "skeletal bend at Ru on six C and O (17%)", "coupling_percent": 7, "modes": 2, "harmonic_per_cm": {"r²SCAN+rVV10": 517, "rev-vdW-DF2": 501, "PBEsol": 507}, "range_per_cm": [496, 521]}, {"assignment": "antisymmetric Ru–C stretch of C on O and Ru", "at": "C174", "share_percent": 25, "mixed_with": "skeletal bend at C on three C and Ru (23%)", "modes": 1, "harmonic_per_cm": {"r²SCAN+rVV10": 505, "rev-vdW-DF2": 492, "PBEsol": 496}, "normal_intensity_km_per_mol": {"r²SCAN+rVV10": 0.1, "rev-vdW-DF2": 0.0, "PBEsol": 0.4}, "bond_Å": {"r²SCAN+rVV10": 1.876, "rev-vdW-DF2": 1.884, "PBEsol": 1.869}, "force_constant_eV_per_Å2": 11.3}, {"assignment": "Ru–C stretch of C on O and Ru", "at": "C172", "share_percent": 39, "coupling_percent": 4, "modes": 1, "harmonic_per_cm": {"r²SCAN+rVV10": 499, "rev-vdW-DF2": 487, "PBEsol": 504}, "normal_intensity_km_per_mol": {"r²SCAN+rVV10": 1.2, "rev-vdW-DF2": 1.5, "PBEsol": 3.5}, "bond_Å": {"r²SCAN+rVV10": 1.878, "rev-vdW-DF2": 1.886, "PBEsol": 1.871}, "force_constant_eV_per_Å2": 11.3}, {"assignment": "symmetric Ru–C stretch of C on O and Ru", "at": "C172 C174", "share_percent": 37, "mixed_with": "symmetric Ru–C stretch of C on three C and Ru (23%); skeletal bend at C on three C and Ru (21%)", "modes": 1, "harmonic_per_cm": {"r²SCAN+rVV10": 492, "rev-vdW-DF2": 479, "PBEsol": 486}, "normal_intensity_km_per_mol": {"r²SCAN+rVV10": 0.1, "rev-vdW-DF2": 0.2, "PBEsol": 0.8}, "bond_Å": {"r²SCAN+rVV10": 1.876, "rev-vdW-DF2": 1.884, "PBEsol": 1.869}, "force_constant_eV_per_Å2": 11.3}, {"assignment": "antisymmetric Ru–C stretch of C on O and Ru", "at": "C172 C174", "share_percent": 24, "mixed_with": "skeletal bend at Ru on six C and O (21%); rock of CH₃ on C (21%)", "modes": 1, "harmonic_per_cm": {"r²SCAN+rVV10": 465, "rev-vdW-DF2": 450, "PBEsol": 453}, "normal_intensity_km_per_mol": {"r²SCAN+rVV10": 0.2, "rev-vdW-DF2": 0.1, "PBEsol": 0.5}, "bond_Å": {"r²SCAN+rVV10": 1.877, "rev-vdW-DF2": 1.885, "PBEsol": 1.869}, "force_constant_eV_per_Å2": 11.3}, {"assignment": "skeletal bend at C on three C and Ru", "at": "C157 C159", "share_percent": 23, "modes": 1, "harmonic_per_cm": {"r²SCAN+rVV10": 453, "rev-vdW-DF2": 439, "PBEsol": 440}, "harmonic_with_D_per_cm": 407, "normal_intensity_km_per_mol": {"r²SCAN+rVV10": 2.0, "rev-vdW-DF2": 6.1, "PBEsol": 1.6}}, {"assignment": "skeletal bend at C on O and Ru", "at": "C172 C174", "share_percent": 22, "mixed_with": "skeletal bend at C on three C and Ru (20%); skeletal bend at Ru on six C and O (16%)", "coupling_percent": 5, "modes": 1, "harmonic_per_cm": {"r²SCAN+rVV10": 433, "rev-vdW-DF2": 420, "PBEsol": 417}, "normal_intensity_km_per_mol": {"r²SCAN+rVV10": 0.0, "rev-vdW-DF2": 0.0, "PBEsol": 0.0}}], "strongest_left_out_for_their_coupling": ["bend of OH on two Al", "Al–O stretch of OH on two Al", "skeletal bend at Al on six O", "antisymmetric Al–O stretch of OH on two Al", "Al–O stretch of OH on two Al and Ru", "skeletal bend at OH on two Al"], "positions_Å": "Al100 1.77 5.20 10.12; Al109 3.58 3.12 10.48; O113 2.45 1.99 11.34; O114 1.54 6.66 11.31; O116 6.05 5.11 11.35; O121 0.63 4.22 11.30; O123 5.12 2.65 11.31; O124 4.22 7.30 11.28; O128 3.20 4.66 11.47; H134 2.84 1.65 12.15; H135 1.85 6.40 12.18; H137 6.44 4.83 12.19; H141 0.80 4.46 12.22; H143 5.32 2.84 12.23; H144 4.39 7.42 12.21; H151 3.96 5.28 11.38; Ru155 3.00 4.74 13.80; C156 0.88 5.35 14.22; C157 1.68 5.33 15.41; C158 1.31 4.47 16.58; C159 2.85 6.16 15.42; C160 3.78 6.23 16.60; C161 3.10 6.93 14.23; H162 0.06 4.64 14.20; H163 0.63 6.30 13.76; H164 0.68 3.64 16.25; H165 2.17 4.05 17.10; H166 0.73 5.06 17.30; H167 3.89 5.27 17.11; H168 3.40 6.95 17.32; H169 4.77 6.56 16.28; H170 4.05 7.46 14.23; H171 2.30 7.49 13.76; C172 2.62 2.93 14.09; O173 2.36 1.85 14.43; C174 4.83 4.50 14.10; O175 5.94 4.39 14.41"}, "difference_spectrum": {"about": "r²SCAN+rVV10's harmonic spectrum of the moving groups alone, after the step less before, for a field along the normal, with Gaussian lines 20 cm⁻¹ wide at half height. These are its largest peaks above 1090 cm⁻¹ that come from the bands given, each as the km/mol of one line of the same height. A band that only shifts makes a loss beside a gain, though one of the two can be too low or too weak to be listed. Gases aren't included. Nor are any groups that were held, whose intensities can change by as much or more, as an adsorbate screens or turns them.", "peaks": [{"per_cm": 3857, "mostly": "O–H stretch of weakly hydrogen-bonded OH on two Al"}, {"per_cm": 3791, "mostly": "O–H stretch of weakly hydrogen-bonded OH on two Al"}, {"per_cm": 3714, "mostly": "O–H stretch of weakly hydrogen-bonded OH on two Al"}, {"per_cm": 3668, "mostly": "O–H stretch of hydrogen-bonded OH on two Al"}, {"per_cm": 3452, "mostly": "O–H stretch of hydrogen-bonded OH on two Al and Ru"}, {"per_cm": 3123, "gain": 6.6, "mostly": "antisymmetric C–H stretch of CH₃ on C"}, {"per_cm": 3013, "gain": 31, "mostly": "symmetric C–H stretch of CH₃ on C"}, {"per_cm": 2034, "mostly": "C–O stretch of CO on Ru"}, {"per_cm": 1502, "mostly": "antisymmetric deformation of CH₃ on C"}, {"per_cm": 1400, "mostly": "umbrella of CH₃ on C"}, {"per_cm": 1279, "gain": 4.3, "mostly": "C–C stretch of CH₂ on C and Ru"}, {"per_cm": 1137, "mostly": "bend of OH on two Al and Ru"}], "held_groups": "By PBEsol's forces in fields of ±0.1 V/Å, and with each bond as a local mode, the held bonds' stretches' summed normal intensity goes from 72 to 57 km/mol for 14 O–H."}, "run_times": ["r²SCAN+rVV10 relaxation in VASP, after a rough warm-up in PBEsol, 2 runs (154 to 175 atoms): 2,614 to 4,336 s each on 32 vCPUs (AMD EPYC, Intel Xeon).", "r²SCAN+rVV10 force constants and dipole derivatives by finite differences in VASP, after a rough warm-up in PBEsol, 15 runs (154 to 175 atoms): 2,465 to 18,984 s each on 32 vCPUs (AMD EPYC, Intel Xeon).", "rev-vdW-DF2 relaxation in VASP, after a rough warm-up in PBEsol, 2 runs (154 to 175 atoms): 1,733 to 4,563 s each on 16 vCPUs (AMD EPYC).", "rev-vdW-DF2 force constants and dipole derivatives by finite differences in VASP, after a rough warm-up in PBEsol, 12 runs (154 to 175 atoms): 1,270 to 14,050 s each on 16 vCPUs (AMD EPYC, Intel Xeon).", "PBEsol relaxation in VASP, after a rough warm-up in PBEsol, 2 runs (154 to 175 atoms): 1,087 to 2,695 s each on 16 vCPUs (AMD EPYC, Intel Xeon).", "PBEsol force constants and dipole derivatives by finite differences in VASP, after a rough warm-up in PBEsol, 12 runs (154 to 175 atoms): 695 to 6,586 s each on 16 vCPUs (AMD EPYC, Intel Xeon).", "PBEsol Born charges by perturbation theory in VASP, after a rough warm-up in PBEsol, 2 runs (154 to 175 atoms): 2,420 to 3,208 s each on 16 vCPUs (AMD EPYC).", "PBEsol forces in two fields along the normal in VASP, after a rough warm-up in PBEsol, 2 runs (154 to 175 atoms): 464 to 642 s each on 16 vCPUs (AMD EPYC)."]}